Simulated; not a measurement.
{"formula": "PbFeZr(PO4)3", "space_group": "R3c", "property": "electric field gradients and quadrupole couplings", "method": {"name": "r²SCAN+U (U = 2.5 eV on Fe)", "program": "dft", "known_error": "In our tests on 74 crystals, none a known magnet or with a U, 83 quadrupole couplings lay typically 10% from the measured ones, but small ones can be far off, and in four salts with nearly degenerate d orbitals Fe's Mössbauer splittings were mostly 1.6 to 3 times too large."}, "notes": ["The gradients are for atoms at rest. Vzz is the tensor's principal value of largest size. A coupling is the size of eQVzz/h, for the isotope's tabulated quadrupole moment Q (Stone, IAEA, INDC(NDS)-0833, 2021). A site's number counts its element's sites in the structure's order.", "Spin–orbit coupling is left out, which can move the gradients at and beside Pb. In our tests it moved some heavy elements' by next to nothing, and Bi's in Bi₂Se₃ by over half.", "We haven't compared a gradient at Pb with measurement, so the known error doesn't cover it.", "The gradients are those of the magnetic state, whose order, uneven filling of the orbitals or slight distortion can give a site a gradient or an asymmetry that the structure's symmetry forbids. Where it makes a site's atoms differ, the largest is given. An NQR line leaves out the hyperfine field of that order, which would split it.", "The remaining notes are on the crystal's structure and ground state.", "In our tests on oxides, the gap in r²SCAN with a U missed measured ones by 0.5 eV on average, and was about as often too wide as too narrow.", "r²SCAN+U can choose the wrong magnetic order, or give one to a crystal that really has none."], "caution": "Some of these results are doubtful; see the notes after them.", "values": {"sites": {"Pb": {"Vzz_1e21_V_per_m2": -36.7, "asymmetry": 0.0}, "Fe": {"Vzz_1e21_V_per_m2": 0.83, "asymmetry": 0.0}, "Zr": {"Vzz_1e21_V_per_m2": -0.27, "asymmetry": 0.0, "isotope": "91Zr", "quadrupole_coupling_size_MHz": 1.16, "highest_NQR_line_MHz": 0.347}, "P": {"Vzz_1e21_V_per_m2": -0.47, "asymmetry": 0.99}, "O1": {"Vzz_1e21_V_per_m2": 8.94, "asymmetry": 0.17, "Vzz_axis": "towards a neighbouring P", "isotope": "17O", "quadrupole_coupling_size_MHz": 5.54, "highest_NQR_line_MHz": 1.65}, "O2": {"Vzz_1e21_V_per_m2": 9.97, "asymmetry": 0.21, "Vzz_axis": "towards a neighbouring P", "isotope": "17O", "quadrupole_coupling_size_MHz": 6.17, "highest_NQR_line_MHz": 1.84}, "O3": {"Vzz_1e21_V_per_m2": 8.95, "asymmetry": 0.09, "Vzz_axis": "towards a neighbouring P", "isotope": "17O", "quadrupole_coupling_size_MHz": 5.54, "highest_NQR_line_MHz": 1.66}, "O4": {"Vzz_1e21_V_per_m2": 9.06, "asymmetry": 0.79, "Vzz_axis": "towards a neighbouring P", "isotope": "17O", "quadrupole_coupling_size_MHz": 5.61, "highest_NQR_line_MHz": 1.54}}}, "structure": {"cell": {"a": 8.69, "c": 23.378}, "sites": [["Pb", "6a", 0, 0, 0.0013], ["Fe", "6a", 0, 0, 0.1418], ["Zr", "6a", 0, 0, 0.3405], ["P", "18b", 0.0119, 0.2934, 0.236], ["O", "18b", 0.0168, 0.1994, 0.8938], ["O", "18b", 0.0464, 0.2127, 0.183], ["O", "18b", 0.1516, 0.4625, 0.9566], ["O", "18b", 0.1779, 0.478, 0.2451]], "relaxed_in": "r²SCAN+U (U = 2.5 eV on Fe)", "starting_structure": "a calculated one from the Materials Project"}, "ground_state": {"method": "r²SCAN+U", "program": "dft", "energy_above_hull_meV_per_atom": 0, "magnetic_order": "antiferromagnetic"}, "notes_on_the_results": {"notes": ["By Löwdin's projections, O2's p orbital along the axis of Vzz holds 1.57 electrons, and the two across it 1.80 each on average; O3's p orbital along the axis of Vzz holds 1.55 electrons, and the two across it 1.78 each on average; O4's p orbital along the axis of Vzz holds 1.57 electrons, and the two across it 1.78 each on average. These counts move charge from anions to cations, so they compare only between sites with like neighbours, and to about 0.03 electron. In our tests such counts followed large changes of a gradient, but not always those of about 10%.", "Where the asymmetry is near 1, Vzz's sign and axis say little."]}, "run_times": {"this_property": ["r²SCAN+U single point with electric field gradients (36 atoms, 108 k-points, spin-polarised): 1.8 min on 16 vCPUs (Intel Xeon).", "r²SCAN+U single point (36 atoms, 108 k-points, spin-polarised): 94 s on 16 vCPUs (Intel Xeon).", "Together these used 54 vCPU-minutes."]}}